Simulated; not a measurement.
{"material": "amorphous Si₈₁N₁₂O₇ at 2.475 g/cm³", "family": "covalent amorphous films", "design": {"base": "Si", "second": "O", "second_percent": 7, "third": "N", "third_percent": 12, "fourth": null, "fourth_percent": 0, "packing": 101}, "nominal_atomic_percent": {"N": 12.0, "O": 7.0, "Si": 81.0}, "method": "One cell of this glass, which learned potentials quenched from the melt and DFT then relaxed. One cell's values scatter about the glass's. Springs hindered gas molecules from forming while it was hot, and where there is Si they also hinder any O from bonding to C or H. The density is an input. So fast a quench leaves far more dangling bonds than a real film has, and the composition may really crystallise or unmix. VASP then calculated the cells in r²SCAN+rVV10 at one k-point, without spin. A cell counts as relaxed if no force is over 0.15 eV/Å. A learned potential proposes how the ions follow a strain or a field, and directions in which it slides are pinned. That can leave one cell's modulus a fifth too high. The moduli are Voigt's averages, an upper bound. Neighbours are counted within 0.4 Å of the sum of their covalent radii but not across four-membered rings, and their means are over the atoms other than hydrogen. The mean bond length averages each kind of bond's median, and leaves out bonds to hydrogen. The formation energy is from the elements' crystals and molecules, whose runs had their own cutoff and k-meshes, with no correction. The electrons' responses are plain r²SCAN's. The spectrum is of independent electrons on a finer mesh, with the empty bands raised by HSE06's shift. The index is at 633 nm, from ε∞ in a finite field, with that spectrum's dispersion. A defect's absorption can pull a cell's index below √ε∞.", "check_against_measurements": {"summary": "Against measurements on deposited films, at their measured densities, this method's mean error, and its root-mean-square error in a change, were: Young's modulus 15% high and 31% (9 cases, and 4 with no value); index 31% high and 76% (10 cases, and 7 with no value); dielectric constant κ 4% low and 23% (13 cases, and 1 with no value). Over amorphous materials of all sorts, they were 1% high and 2% for 50 bond lengths, and 1% high and 13% for 53 coordination numbers. The index did no better than predicting no change. No formation energy or thermal conductivity was compared.", "properties": {"Young's modulus": {"bar": "missed, with an error in a change of 31%, against a bar of 22% and 143% for predicting no change", "least_change_taken_as_resolved": "37%"}, "dielectric constant κ": {"bar": "missed, with an error in a change of 23%, against a bar of 15% and 40% for predicting no change", "least_change_taken_as_resolved": "27%"}, "mean bond length": {"bar": "missed, with an error in a change of 2.7% among films, against a bar of 2% and 22% for predicting no change", "least_change_taken_as_resolved": "4%"}, "mean coordination number": {"bar": "missed, with an error in a change of 13% (15% among films), against a bar of 10% and 69% for predicting no change", "least_change_taken_as_resolved": "17%"}}, "failed": {"refractive index": "an error in a change of 76%, against a bar of 3.5% and 18% for predicting no change"}}, "atoms_in_the_cell": {"N": 12, "O": 7, "Si": 81}, "density_g_per_cm3": 2.475, "youngs_modulus_gpa": 124.438, "mean_coordination": 3.74, "mean_bond_length_angstrom": 2.181, "formation_energy_ev_per_atom": -0.263, "pressure_gpa": 1.569, "bulk_modulus_gpa": 83.588, "shear_modulus_gpa": 49.701, "failures": [], "structure_from_the_learned_potential": {"cubic_cell_side_angstrom": 11.968, "positions_angstrom": {"N": [[5.514, 10.925, 3.021], [10.193, 0.434, 9.469], [7.499, 1.421, 9.422], [8.284, 11.046, 11.016], [7.76, 9.981, 1.643], [11.908, 4.832, 10.57], [8.522, 0.722, 1.338], [11.036, 7.499, 10.459], [3.389, 11.332, 1.233], [5.97, 11.568, 0.421], [10.297, 2.235, 11.687], [4.895, 8.87, 1.16]], "O": [[0.558, 6.624, 8.032], [2.996, 4.537, 4.67], [10.751, 6.213, 6.113], [2.575, 7.072, 5.246], [1.046, 5.017, 6.058], [11.295, 4.336, 7.937], [3.446, 5.4, 7.138]], "Si": [[3.976, 5.671, 1.836], [0.055, 3.656, 9.275], [0.099, 3.767, 2.137], [5.652, 7.435, 8.193], [8.291, 10.557, 7.652], [5.223, 10.875, 9.061], [7.763, 5.194, 5.921], [0.305, 2.171, 5.84], [7.733, 6.465, 7.904], [2.946, 10.929, 8.694], [1.586, 5.671, 1.74], [10.611, 5.65, 1.377], [11.907, 10.788, 6.912], [0.813, 7.731, 10.809], [3.337, 1.98, 2.989], [1.809, 9.392, 7.396], [1.912, 10.689, 1.861], [8.596, 1.115, 3.061], [1.348, 5.554, 11.393], [6.459, 8.018, 4.209], [6.042, 8.913, 9.961], [8.416, 2.932, 9.095], [8.577, 8.618, 0.9], [8.712, 5.314, 2.643], [3.692, 6.226, 8.579], [1.327, 11.375, 10.338], [6.654, 2.368, 3.113], [11.784, 8.797, 4.133], [5.296, 8.599, 6.153], [8.511, 11.943, 9.56], [1.691, 1.547, 11.17], [1.384, 0.087, 5.584], [6.112, 10.602, 6.942], [2.359, 3.011, 9.436], [5.159, 0.572, 3.633], [1.059, 2.034, 3.659], [1.831, 10.069, 4.158], [9.167, 8.369, 7.567], [10.502, 5.873, 10.908], [10.762, 10.58, 2.953], [1.735, 7.559, 8.719], [3.347, 4.815, 10.437], [5.411, 1.159, 11.831], [4.931, 10.595, 1.405], [3.231, 0.508, 6.941], [6.104, 3.988, 4.713], [8.361, 3.089, 6.754], [8.463, 6.791, 4.397], [11.874, 5.558, 7.047], [2.548, 5.551, 5.802], [5.081, 4.611, 0.047], [10.252, 8.799, 9.572], [3.032, 8.643, 5.561], [6.596, 2.919, 0.764], [7.673, 11.379, 0.612], [9.788, 3.23, 2.911], [7.024, 10.052, 3.242], [4.195, 2.289, 8.097], [4.626, 8.0, 11.559], [5.32, 0.474, 5.893], [10.251, 7.714, 5.598], [3.321, 1.085, 0.813], [7.367, 6.637, 1.311], [5.74, 1.14, 9.542], [8.292, 5.277, 9.885], [8.878, 11.091, 4.167], [11.819, 2.04, 0.558], [6.52, 6.205, 11.218], [4.126, 4.139, 3.562], [10.897, 9.134, 1.144], [9.784, 11.575, 6.211], [9.963, 1.869, 5.494], [8.948, 2.344, 0.796], [6.002, 2.59, 6.544], [8.261, 9.307, 10.681], [10.404, 2.094, 9.954], [5.355, 7.529, 2.215], [0.22, 0.353, 2.23], [0.898, 9.723, 0.004], [0.014, 7.33, 2.267], [11.31, 11.081, 9.168]]}}, "structure_relaxed_by_dft": {"cubic_cell_side_angstrom": 11.968, "positions_angstrom": {"N": [[5.536, 10.929, 3.002], [10.188, 0.477, 9.482], [7.501, 1.457, 9.439], [8.266, 11.046, 10.981], [7.735, 9.947, 1.598], [11.903, 4.88, 10.568], [8.48, 0.694, 1.305], [11.055, 7.542, 10.43], [3.376, 11.318, 1.22], [5.941, 11.543, 0.395], [10.311, 2.233, 11.749], [4.876, 8.847, 1.164]], "O": [[0.545, 6.633, 8.012], [2.957, 4.478, 4.683], [10.75, 6.178, 6.109], [2.551, 7.003, 5.329], [1.03, 4.922, 6.115], [11.277, 4.328, 7.981], [3.452, 5.317, 7.17]], "Si": [[3.957, 5.663, 1.868], [0.063, 3.666, 9.321], [11.965, 3.842, 2.146], [5.627, 7.452, 8.214], [8.316, 10.616, 7.6], [5.234, 10.904, 9.021], [7.775, 5.249, 5.914], [0.413, 2.102, 6.088], [7.717, 6.526, 7.899], [2.949, 10.955, 8.658], [1.563, 5.651, 1.76], [10.598, 5.661, 1.326], [11.944, 10.963, 6.863], [0.839, 7.762, 10.788], [3.388, 1.934, 3.026], [1.788, 9.433, 7.357], [1.9, 10.644, 1.832], [8.52, 1.101, 3.012], [1.351, 5.58, 11.395], [6.473, 8.005, 4.204], [6.005, 8.963, 9.953], [8.43, 2.973, 9.13], [8.558, 8.588, 0.845], [8.736, 5.305, 2.622], [3.677, 6.217, 8.574], [1.342, 11.405, 10.33], [6.651, 2.439, 3.127], [11.794, 8.763, 4.136], [5.309, 8.583, 6.15], [8.508, 0.001, 9.548], [1.681, 1.564, 11.204], [1.589, 11.938, 5.388], [6.122, 10.609, 6.911], [2.354, 3.022, 9.463], [5.227, 0.572, 3.63], [1.152, 1.791, 3.861], [1.903, 9.914, 4.085], [9.189, 8.41, 7.538], [10.491, 5.919, 10.879], [10.747, 10.502, 2.914], [1.731, 7.574, 8.682], [3.338, 4.836, 10.455], [5.409, 1.152, 11.835], [4.918, 10.571, 1.396], [3.252, 0.536, 6.903], [6.091, 4.026, 4.759], [8.37, 3.152, 6.791], [8.487, 6.8, 4.365], [11.856, 5.534, 7.069], [2.531, 5.468, 5.845], [5.058, 4.608, 0.073], [10.272, 8.845, 9.536], [3.037, 8.575, 5.577], [6.562, 2.928, 0.796], [7.64, 11.347, 0.574], [9.796, 3.196, 3.075], [7.035, 10.033, 3.214], [4.175, 2.295, 8.108], [4.618, 7.997, 11.531], [5.353, 0.493, 5.889], [10.26, 7.691, 5.591], [3.314, 1.082, 0.838], [7.333, 6.612, 1.311], [5.73, 1.161, 9.547], [8.262, 5.322, 9.877], [8.875, 11.104, 4.107], [11.835, 2.041, 0.65], [6.46, 6.221, 11.225], [4.118, 4.133, 3.589], [10.864, 9.119, 1.055], [9.793, 11.652, 6.119], [10.043, 2.008, 5.535], [8.915, 2.312, 0.788], [6.019, 2.603, 6.567], [8.242, 9.311, 10.61], [10.408, 2.122, 10.003], [5.348, 7.517, 2.236], [0.215, 0.305, 2.286], [0.877, 9.746, 11.937], [11.952, 7.35, 2.224], [11.325, 11.142, 9.144]]}}, "run_times": ["melt and quenches on learned NEPs in LAMMPS, and an anneal on PET-MAD-S 1.6, 6 runs (100 atoms): 3,253 to 10,333 s each on 4 vCPUs (AMD EPYC).", "r²SCAN+rVV10 relaxation in VASP, 6 runs (100 atoms): 411 to 1,949 s each on 16 vCPUs (AMD EPYC, Intel Xeon).", "r²SCAN response to a field in VASP, 4 runs (100 atoms): 2,043 to 3,547 s each on 16 vCPUs (AMD EPYC).", "r²SCAN+rVV10 force constants in VASP, 4 runs (100 atoms): 795 to 885 s each on 16 vCPUs (AMD EPYC, Intel Xeon).", "r²SCAN+rVV10 elastic constants in VASP, 6 runs (100 atoms): 764 to 2,529 s each on 16 vCPUs (AMD EPYC, Intel Xeon).", "HSE06 levels in VASP, 4 runs (100 atoms): 89 to 162 s each on 16 vCPUs (AMD EPYC, Intel Xeon).", "r²SCAN optical spectrum in VASP, 4 runs (100 atoms): 367 to 717 s each on 16 vCPUs (AMD EPYC, Intel Xeon)."]}